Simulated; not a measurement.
{"formula": "ScMgPd2Ga2", "space_group": "P-3m1", "property": "surface energy and work function", "of": {"face": "(0 0 0 1)", "terminations": ["Mg, with PdGa at 1.46 Å beneath it as cut", "PdGa, with Sc at 1.57 Å beneath it as cut"]}, "method": {"name": "r²SCAN on a slab", "program": "dft", "known_error": "In our r²SCAN tests, work functions were 0.2 eV too low on average and up to 0.7 (37 faces of 16 crystals), and five elements' mean surface energies within 21% of measurement; compounds' are untested."}, "notes": ["The surface stress is rough: in our test on one face of a metal, it went from 0.8 to 1.9 N/m with the mesh and the thickness.", "The cut breaks 18.1 Mg–Ga (2.93 Å), 18.1 Mg–Pd (2.91 Å), 12.1 Pd–Ga (2.92 Å) and 6.0 Sc–Mg (3.03 Å) bonds per nm², for the two new faces together.", "The slab's two sides differ, so its energy and stress are their means, and any pair of numbers is in the order of the terminations.", "The slab is bare and stoichiometric. A learned potential (PET-OMat) chose its cut and starting positions, from which r²SCAN relaxed it, with its middle held. A reconstruction may have been missed, and no other thickness was tried."], "structure": {"cell": {"a": 4.376, "c": 6.055}, "sites": [["Sc", "1a", 0, 0, 0], ["Mg", "1b", 0, 0, 0.5], ["Pd", "2d", "1/3", "2/3", 0.2623], ["Ga", "2d", "1/3", "2/3", 0.7453]], "relaxed_in": "r²SCAN", "starting_structure": "a calculated one from the Alexandria database", "slab": {"atoms": 18, "thickness_A": 18.2, "surface_cell": {"a": 4.38, "b": 4.38, "gamma": 120.0}}}, "values": {"mean_surface_energy_J_per_m2": 1.03, "work_function_eV": [2.93, 4.53], "mean_tensile_surface_stress_averaged_over_directions_N_per_m": 0.5, "outer_atoms_move_out_from_slab_middle_A": [{"Mg": -0.17}, {"Ga": -0.01, "Pd": -0.32}]}, "ground_state": {"method": "r²SCAN", "program": "dft", "energy_above_hull_meV_per_atom": 48, "magnetic_order": "none"}, "notes_on_the_results": {"notes": ["Another cut of this face gives 1.08 J/m²."]}, "run_times": {"this_property": ["The learned potential PET-OMat, first guess at the structure, which DFT may not use (6 atoms): 11 s on 4 vCPUs (AMD EPYC).", "The learned potential PET-OMat, screening and relaxations of candidate slabs, 3 runs (at most 112 atoms): from 53 s (1 face) to 3.5 min (13 faces) on 16 vCPUs, summing to 5.7 min.", "r²SCAN relaxation in a fixed cell, 7 runs (cell with vacuum): from 35 s (18 atoms, 81 k-points, 5 steps) to 2.6 min (60 atoms, 27 k-points, 5 steps) on 16 vCPUs (Intel Xeon), summing to 11 min.", "r²SCAN single point, 10 runs: from 20 s (18 atoms, 169 k-points, cell with vacuum) to 4.0 min (48 atoms, 63 k-points, cell with vacuum) on 16 vCPUs, summing to 13 min.", "r²SCAN single point, 3 runs (6 atoms): from 26 s (1,859 k-points) to 2.0 min (2,184 k-points) on 4 vCPUs (Intel Xeon), summing to 4.4 min.", "Together these used 8.2 vCPU-hours.", "These runs were for 7 cuts of its faces together."]}}